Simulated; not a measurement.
{"material": "R-3c Ti₂O₃(01-12) on I4₁/amd YSi₂(103)", "family": "joints between two conductors", "design": {"substrate": "YSi2", "film": "Ti2O3", "fit": 1}, "method": "One abrupt interface between two stoichiometric slabs in vacuum, at 0 K, with the film strained to the substrate. Indices are on the axes of each space group's standard setting. Each crystal was relaxed beforehand in r²SCAN+rVV10 in VASP. The learned potential PET-MAD ranked its faces and endings, and with D3 chose the arrangement, and but for magnetic metals and some other magnets set the film's thinning and inner displacements and each slab's far face, which DFT holds as they are. r²SCAN+rVV10 in our DFT code (PAW, 480 eV, dipole correction) relaxed up to 6 Å on each side of the interface, and the same atoms of each slab alone, for up to three pairs of endings. The values are those of the pair with the highest work of separation less the cost of its two cuts, which is the potential's less what the bare slabs gain in DFT.", "check_against_measurements": {"summary": "The works were compared with published values for 30 pairs. The 6 pairs of solid elements, whose values rest on estimated surface energies, were 0.27 J/m² off (root mean square), but the 24 of a metal on a carbide, nitride or boride, mostly measured as liquid drops and then raised by 28% (the median by which the solid metals' calculated surface energies exceed their liquids' measured surface tensions), were 1.3 J/m² too high on average, and their differences hardly beat predicting none (1.15 against 1.26 J/m²). The work functions of 41 faces, nearly all of elements, were 0.31 eV off, and 0.11 eV too low on average. Works between other compounds, and the distance, are unchecked. About a fifth of the library was added after this comparison: most of its magnets, ordered alloys and semimetals, every crystal of over 24 atoms, and those with Pr, Nd or a noble gas.", "properties": {"work of separation": {"bar": "missed, with an error in a change of 1.18 J/m², against a bar of 0.45 and 1.44 for predicting no change", "least_change_taken_as_resolved": "1.45 J/m²"}, "contact potential": {"bar": "missed, with an error in a change of 0.41 eV, against a bar of 0.30 and 0.82 for predicting no change", "least_change_taken_as_resolved": "0.45 eV"}}}, "warnings": ["Nothing tests how far the two crystals would react in time, or whether this interface could be grown. Other faces, endings or oxygen contents can give very different values."], "substrate": {"formula": "YSi2", "space_group": "I4_1/amd", "lattice_lengths_A": [3.953, 3.953, 14.593], "face": "(103)", "cells_in_the_ending": 1, "outer_planes_before_relaxing": "Si, YSi at 0.8 Å, YSi at 1.6 Å, Si at 2.3 Å", "on_the_relaxed_bare_face": "each element's outermost atom lies at a depth of 0.0 Å for Si and 0.9 Å for Y", "bare_work_function_eV": 4.32}, "film": {"formula": "Ti2O3", "space_group": "R-3c", "lattice_lengths_A": [5.09, 5.09, 13.769], "face": "(01-12)", "cells_in_the_ending": 1, "outer_planes_before_relaxing": "O₂, Ti₂ at 0.5 Å, O₂ at 1.2 Å, Ti₂ at 1.9 Å", "on_the_relaxed_bare_face": "each element's outermost atom lies at a depth of 0.0 Å for O and 0.6 Å for Ti", "note": "The lattice lengths are the unstrained crystal's, and the bare levels the strained film's.", "bare_work_function_eV": 3.07}, "fit": "4 cells of Ti₂O₃(01-12) on 3 of YSi₂(103), with [01-1-1] along [3-3-1], in 111.5 Å² and 232 atoms; the film is strained by +4.5% and −3.8% in the plane and +0.1% along its normal", "values": {"work_of_separation_J_per_m2": 1.14, "shortest_distance_across_A": 1.75, "contact_potential_eV": -1.25}, "standard_errors": {}, "definitions": {"work_of_separation_J_per_m2": "The energy to part the interface into two relaxed slabs, with the film still strained.", "shortest_distance_across_A": "The shortest distance between an atom of the substrate and one of the film.", "contact_potential_eV": "The film's work function less the substrate's, on the bare faces that join."}, "search": ["the learned potential PET-MAD, with D3's dispersion, relaxed 32 placings, and has a work of separation of 1.31 J/m² for this one", "YSi₂ ends, before relaxing and in one cell of its face, in Si, YSi at 0.8 Å, YSi at 1.6 Å, Si at 2.3 Å", "Ti₂O₃ ends, before relaxing and in one cell of its face, in O₂, Ti₂ at 0.5 Å, O₂ at 1.2 Å, Ti₂ at 1.9 Å"], "other_endings": [], "bonding": "shortest distance across 1.75 Å (O–Si, the film's atom first); contacts within 1.17 times their covalent radii and 0.7 Å of both atoms' shortest: O–Si 1.8 per nm² at 1.75–1.90 Å, O–Y 4.5 per nm² at 2.39–2.50 Å, Ti–Si 7.2 per nm² at 2.46–3.04 Å, Ti–Y 0.9 per nm² at 2.98 Å", "structure": {"cell_A": [[-5.929, -9.402, 0.0], [5.929, -9.402, 0.0], [0.0, 0.0, 40.32]], "symbols": "Si Si Y Y Si Si Si Si Y Y Si Si Si Si Y Y Si Si Si Si Y Y Si Si Si Si Y Y Si Si Si Si Y Y Si Si Si Si Y Y Si Si Si Si Y Y Si Si Si Si Y Y Si Si Si Si Y Y Si Si Si Si Y Y Si Si Si Si Y Y Si Si O O Ti Ti O O Ti Ti O O O O Ti Ti O O Ti Ti O O O O Ti Ti O O Ti Ti O O O O Ti Ti O O Ti Ti O O O O Ti Ti O O Ti Ti O O O O Ti Ti O O Ti Ti O O O O Ti Ti O O Ti Ti O O O O Ti Ti O O Ti Ti O O O O Ti Ti O O Ti Ti O O O O Ti Ti O O Ti Ti O O O O Ti Ti O O Ti Ti O O O O Ti Ti O O Ti Ti O O O O Ti Ti O O Ti Ti O O O O Ti Ti O O Ti Ti O O O O Ti Ti O O Ti Ti O O O O Ti Ti O O Ti Ti O O", "substrate_atoms": 72, "positions_from_the_learned_potential_A": [[-1.98, -4.82, 7.03], [3.95, -10.13, 7.59], [-0.0, -6.89, 7.88], [-0.01, -2.96, 8.49], [0.0, -18.56, 8.43], [-1.98, -5.17, 9.29], [-1.98, -7.44, 10.06], [-1.98, -3.41, 10.82], [3.95, -9.67, 10.8], [-0.0, -5.61, 11.6], [-0.0, -2.45, 11.57], [-1.98, -7.84, 12.32], [0.0, -0.66, 13.07], [-1.98, -6.01, 13.75], [3.94, -12.22, 13.81], [0.02, -8.22, 14.63], [-0.01, -5.04, 14.56], [-0.04, -0.87, 15.43], [-0.06, -3.15, 16.02], [-2.03, -8.8, 17.04], [-1.93, -5.9, 16.6], [3.86, -10.65, 17.63], [0.14, -8.0, 17.93], [-0.66, -3.96, 18.23], [1.97, -4.82, 7.03], [-3.95, -10.13, 7.59], [3.95, -6.89, 7.88], [-1.98, -12.37, 8.49], [-1.97, -9.16, 8.43], [1.97, -5.17, 9.29], [1.97, -7.44, 10.06], [1.97, -3.41, 10.82], [-3.96, -9.67, 10.8], [-1.98, -15.01, 11.6], [-1.98, -11.85, 11.57], [1.98, -7.84, 12.32], [-1.98, -10.06, 13.07], [1.99, -5.98, 13.8], [-3.98, -12.26, 13.83], [3.96, -8.24, 14.57], [-1.96, -14.53, 14.73], [-2.02, -10.42, 15.37], [-2.0, -12.64, 16.06], [2.16, -8.42, 16.84], [1.8, -5.36, 16.86], [-4.41, -10.67, 17.96], [3.73, -7.09, 18.14], [-2.28, -12.72, 18.3], [-0.01, -14.22, 7.03], [-0.0, -10.13, 7.59], [-3.96, -6.89, 7.88], [1.97, -12.37, 8.49], [1.98, -9.16, 8.43], [-0.0, -14.57, 9.29], [-0.01, -16.84, 10.06], [-0.0, -12.82, 10.82], [-0.0, -9.67, 10.8], [1.97, -15.01, 11.6], [1.97, -11.85, 11.57], [0.0, -17.24, 12.32], [1.98, -10.06, 13.07], [-0.01, -15.47, 13.88], [0.0, -12.3, 13.82], [-3.96, -8.22, 14.6], [1.98, -14.49, 14.56], [1.96, -10.39, 15.39], [2.0, -12.69, 16.05], [-0.33, -17.74, 17.34], [0.08, -14.65, 17.41], [0.04, -11.01, 17.58], [-4.04, -7.58, 17.6], [2.78, -13.28, 18.11], [1.08, -15.31, 33.29], [0.39, -18.04, 33.26], [1.42, -8.07, 32.74], [-0.39, -16.41, 32.71], [3.71, -7.89, 32.26], [-1.3, -14.64, 32.19], [0.78, -14.4, 31.5], [-4.48, -8.62, 31.41], [5.69, -9.69, 30.92], [0.4, -16.35, 30.94], [3.77, -6.49, 29.58], [0.16, -13.96, 29.56], [-0.22, -15.88, 29.07], [-5.32, -9.98, 29.15], [1.88, -15.69, 28.47], [-0.2, -17.73, 28.34], [3.31, -5.76, 27.71], [4.05, -9.33, 27.66], [-0.64, -15.17, 27.25], [2.97, -7.73, 27.25], [4.74, -9.72, 25.84], [-4.8, -7.76, 25.85], [-5.14, -9.72, 25.38], [0.05, -15.56, 25.43], [4.31, -7.15, 24.78], [-0.67, -13.88, 24.62], [4.35, -8.97, 23.99], [-3.88, -7.83, 23.93], [-5.57, -8.95, 23.54], [1.01, -15.61, 23.53], [-1.55, -15.23, 22.1], [3.68, -8.58, 22.13], [0.38, -15.23, 21.6], [2.7, -6.92, 21.75], [2.38, -15.01, 21.0], [0.45, -17.08, 20.85], [-1.96, -14.43, 20.13], [4.85, -8.77, 20.04], [0.01, -14.43, 19.77], [3.7, -7.09, 19.89], [4.05, -10.61, 33.29], [3.35, -13.34, 33.26], [-1.55, -12.77, 32.74], [2.57, -11.71, 32.71], [0.75, -12.59, 32.26], [1.66, -9.94, 32.19], [3.75, -9.7, 31.5], [-1.52, -3.92, 31.41], [2.73, -14.4, 30.92], [3.37, -11.65, 30.94], [0.8, -11.19, 29.58], [3.12, -9.26, 29.56], [2.75, -11.18, 29.07], [-2.35, -5.28, 29.15], [4.85, -10.99, 28.47], [2.77, -13.03, 28.34], [0.35, -10.46, 27.71], [1.08, -14.03, 27.66], [2.33, -10.47, 27.25], [0.01, -12.43, 27.25], [1.77, -14.42, 25.84], [-1.84, -3.05, 25.85], [-2.18, -5.02, 25.38], [3.02, -10.86, 25.43], [1.35, -11.85, 24.76], [2.29, -9.18, 24.63], [1.39, -13.68, 23.98], [-0.88, -3.12, 23.97], [-2.58, -4.27, 23.52], [3.96, -10.92, 23.57], [1.39, -10.43, 22.11], [0.71, -13.27, 22.13], [3.31, -10.49, 21.65], [-0.29, -11.57, 21.76], [-0.52, -0.88, 21.2], [3.38, -12.33, 21.02], [1.2, -9.63, 20.22], [1.56, -13.21, 20.24], [3.11, -9.79, 19.77], [0.66, -11.5, 19.82], [-3.37, -12.96, 33.29], [1.87, -6.29, 33.26], [-3.03, -5.72, 32.74], [1.09, -4.65, 32.71], [-0.73, -5.53, 32.26], [0.18, -2.89, 32.19], [-3.66, -12.05, 31.5], [2.93, -6.27, 31.41], [1.25, -7.34, 30.92], [1.89, -4.6, 30.94], [-0.68, -4.14, 29.58], [-4.29, -11.61, 29.56], [1.26, -4.13, 29.07], [2.09, -7.63, 29.15], [-2.56, -13.34, 28.47], [1.29, -5.97, 28.34], [-1.13, -3.41, 27.71], [-0.4, -6.98, 27.66], [0.85, -3.42, 27.25], [-1.47, -5.38, 27.25], [0.29, -7.37, 25.84], [2.61, -5.41, 25.85], [2.27, -7.37, 25.38], [1.53, -3.8, 25.43], [-0.14, -4.81, 24.79], [0.8, -2.12, 24.64], [-0.09, -6.62, 24.0], [-2.38, -14.91, 23.89], [1.84, -6.62, 23.52], [-3.45, -13.28, 23.58], [-0.1, -3.5, 22.23], [-0.79, -6.22, 22.21], [1.87, -3.56, 21.68], [-1.88, -4.69, 21.68], [-1.99, -12.73, 21.25], [1.9, -5.31, 20.8], [-0.38, -2.64, 20.39], [0.2, -6.36, 19.95], [1.47, -2.52, 20.02], [-0.8, -4.62, 20.01], [-0.4, -8.26, 33.29], [-1.09, -10.99, 33.26], [-0.06, -1.02, 32.74], [-1.88, -9.36, 32.71], [-3.7, -10.24, 32.26], [-2.78, -7.59, 32.19], [-0.7, -7.35, 31.5], [-0.03, -10.97, 31.41], [-1.72, -12.04, 30.92], [-1.08, -9.3, 30.94], [-3.64, -8.84, 29.58], [-1.32, -6.91, 29.56], [-1.7, -8.83, 29.07], [-0.87, -12.33, 29.15], [0.4, -8.64, 28.47], [-1.68, -10.67, 28.34], [-4.1, -8.11, 27.71], [-3.36, -11.68, 27.66], [-2.12, -8.12, 27.25], [-4.44, -10.08, 27.25], [-2.68, -12.07, 25.84], [-0.35, -10.11, 25.85], [-0.7, -12.07, 25.38], [-1.43, -8.51, 25.43], [-3.1, -9.49, 24.79], [-2.16, -6.83, 24.65], [-3.06, -11.31, 24.03], [0.56, -10.19, 23.91], [-1.13, -11.29, 23.55], [-0.48, -8.55, 23.55], [-3.06, -8.14, 22.14], [-3.68, -10.95, 22.21], [-1.14, -8.11, 21.64], [-4.7, -9.31, 21.78], [0.95, -7.87, 21.06], [-1.06, -9.9, 20.9], [-3.38, -7.49, 20.17], [-2.63, -11.06, 20.34], [-1.56, -7.19, 19.89], [-3.71, -9.46, 19.94]], "relaxed_positions_A": [[-1.98, -4.82, 7.03], [3.95, -10.13, 7.59], [-0.0, -6.89, 7.88], [-0.01, -2.96, 8.49], [0.0, -18.56, 8.43], [-1.98, -5.17, 9.29], [-1.98, -7.44, 10.06], [-1.98, -3.41, 10.82], [3.95, -9.67, 10.8], [-0.0, -5.61, 11.6], [-0.0, -2.45, 11.57], [-1.98, -7.84, 12.32], [0.0, -0.66, 13.07], [-1.98, -6.01, 13.77], [3.95, -12.24, 13.79], [0.02, -8.26, 14.58], [-0.02, -5.04, 14.58], [-0.04, -0.85, 15.42], [-0.09, -3.13, 16.05], [-2.01, -8.84, 17.05], [-1.95, -5.9, 16.61], [3.85, -10.65, 17.67], [0.1, -8.01, 17.92], [-0.65, -3.99, 18.28], [1.97, -4.82, 7.03], [-3.95, -10.13, 7.59], [3.95, -6.89, 7.88], [-1.98, -12.37, 8.49], [-1.97, -9.16, 8.43], [1.97, -5.17, 9.29], [1.97, -7.44, 10.06], [1.97, -3.41, 10.82], [-3.96, -9.67, 10.8], [-1.98, -15.01, 11.6], [-1.98, -11.85, 11.57], [1.98, -7.84, 12.32], [-1.98, -10.06, 13.07], [1.97, -6.02, 13.85], [-4.0, -12.26, 13.82], [3.95, -8.23, 14.58], [-1.97, -14.51, 14.69], [-2.03, -10.44, 15.36], [-2.04, -12.67, 16.05], [2.1, -8.53, 16.87], [1.79, -5.41, 16.85], [-4.32, -10.76, 17.88], [3.72, -7.24, 18.14], [-2.26, -12.84, 18.29], [-0.01, -14.22, 7.03], [-0.0, -10.13, 7.59], [-3.96, -6.89, 7.88], [1.97, -12.37, 8.49], [1.98, -9.16, 8.43], [-0.0, -14.57, 9.29], [-0.01, -16.84, 10.06], [-0.0, -12.82, 10.82], [-0.0, -9.67, 10.8], [1.97, -15.01, 11.6], [1.97, -11.85, 11.57], [0.0, -17.24, 12.32], [1.98, -10.06, 13.07], [-0.02, -15.49, 13.89], [-0.01, -12.3, 13.81], [-3.95, -8.24, 14.57], [1.96, -14.51, 14.57], [1.97, -10.42, 15.38], [1.99, -12.69, 16.05], [-0.31, -17.83, 17.38], [0.06, -14.74, 17.34], [0.03, -11.06, 17.59], [-4.02, -7.67, 17.6], [2.75, -13.29, 18.1], [1.28, -15.28, 33.31], [0.59, -18.01, 33.28], [1.61, -8.04, 32.77], [-0.2, -16.38, 32.74], [3.91, -7.85, 32.28], [-1.11, -14.61, 32.21], [0.98, -14.37, 31.52], [-4.29, -8.59, 31.43], [5.89, -9.66, 30.94], [0.6, -16.32, 30.96], [3.96, -6.46, 29.6], [0.35, -13.93, 29.58], [-0.02, -15.85, 29.09], [-5.12, -9.95, 29.17], [2.08, -15.66, 28.49], [-0.0, -17.7, 28.36], [3.51, -5.73, 27.73], [4.24, -9.3, 27.68], [-0.44, -15.14, 27.27], [3.17, -7.7, 27.27], [4.93, -9.69, 25.86], [-4.61, -7.72, 25.87], [-4.95, -9.69, 25.4], [0.25, -15.53, 25.45], [4.49, -7.14, 24.76], [-0.52, -13.86, 24.66], [4.49, -8.96, 23.99], [-3.7, -7.8, 24.0], [-5.39, -8.95, 23.56], [1.14, -15.63, 23.54], [-1.53, -15.25, 22.14], [3.75, -8.56, 22.15], [0.45, -15.25, 21.67], [2.71, -6.94, 21.74], [2.45, -15.02, 21.03], [0.47, -17.09, 20.9], [-1.88, -14.42, 20.23], [4.78, -8.76, 20.13], [0.05, -14.5, 19.8], [3.68, -7.07, 19.89], [4.24, -10.58, 33.31], [3.55, -13.31, 33.28], [-1.35, -12.74, 32.77], [2.77, -11.67, 32.74], [0.95, -12.56, 32.28], [1.86, -9.91, 32.21], [3.94, -9.67, 31.52], [-1.32, -3.88, 31.43], [2.92, -14.36, 30.94], [3.56, -11.62, 30.96], [1.0, -11.16, 29.6], [3.32, -9.23, 29.58], [2.94, -11.15, 29.09], [-2.16, -5.25, 29.17], [5.04, -10.96, 28.49], [2.96, -12.99, 28.36], [0.55, -10.43, 27.73], [1.28, -14.0, 27.68], [2.52, -10.44, 27.27], [0.21, -12.4, 27.27], [1.97, -14.39, 25.86], [-1.64, -3.02, 25.87], [-1.98, -4.99, 25.4], [3.21, -10.83, 25.45], [1.53, -11.83, 24.76], [2.45, -9.15, 24.66], [1.49, -13.66, 24.0], [-0.71, -3.08, 24.01], [-2.44, -4.26, 23.57], [4.1, -10.92, 23.57], [1.41, -10.47, 22.14], [0.78, -13.29, 22.19], [3.38, -10.52, 21.71], [-0.25, -11.64, 21.72], [-0.49, -0.92, 21.22], [3.41, -12.35, 21.04], [1.16, -9.68, 20.23], [1.57, -13.26, 20.26], [3.07, -9.82, 19.83], [0.63, -11.58, 19.84], [-3.17, -12.93, 33.31], [2.07, -6.25, 33.28], [-2.83, -5.69, 32.77], [1.28, -4.62, 32.74], [-0.54, -5.5, 32.28], [0.38, -2.86, 32.21], [-3.47, -12.02, 31.52], [3.13, -6.24, 31.43], [1.44, -7.31, 30.94], [2.08, -4.57, 30.96], [-0.48, -4.11, 29.6], [-4.09, -11.58, 29.58], [1.46, -4.1, 29.09], [2.29, -7.6, 29.17], [-2.37, -13.31, 28.49], [1.48, -5.94, 28.36], [-0.94, -3.38, 27.73], [-0.2, -6.95, 27.68], [1.04, -3.39, 27.27], [-1.28, -5.35, 27.27], [0.48, -7.34, 25.86], [2.81, -5.37, 25.87], [2.46, -7.34, 25.4], [1.73, -3.77, 25.45], [0.04, -4.78, 24.79], [0.97, -2.11, 24.66], [0.02, -6.6, 24.01], [-2.2, -14.86, 23.97], [2.01, -6.6, 23.56], [-3.29, -13.28, 23.57], [-0.06, -3.53, 22.24], [-0.73, -6.23, 22.23], [1.92, -3.54, 21.72], [-1.85, -4.7, 21.74], [-1.87, -12.73, 21.27], [1.97, -5.28, 20.88], [-0.36, -2.68, 20.4], [0.17, -6.44, 20.0], [1.47, -2.52, 20.03], [-0.79, -4.69, 20.03], [-0.21, -8.23, 33.31], [-0.9, -10.96, 33.28], [0.13, -0.99, 32.77], [-1.68, -9.32, 32.74], [-3.5, -10.2, 32.28], [-2.59, -7.56, 32.21], [-0.5, -7.31, 31.52], [0.16, -10.94, 31.43], [-1.52, -12.01, 30.94], [-0.88, -9.27, 30.96], [-3.45, -8.81, 29.6], [-1.13, -6.88, 29.58], [-1.51, -8.8, 29.09], [-0.68, -12.3, 29.17], [0.6, -8.6, 28.49], [-1.48, -10.64, 28.36], [-3.9, -8.08, 27.73], [-3.17, -11.65, 27.68], [-1.92, -8.09, 27.27], [-4.24, -10.05, 27.27], [-2.48, -12.04, 25.86], [-0.16, -10.08, 25.87], [-0.5, -12.04, 25.4], [-1.24, -8.47, 25.45], [-2.91, -9.48, 24.78], [-2.02, -6.81, 24.67], [-2.9, -11.3, 24.03], [0.76, -10.13, 24.01], [-0.93, -11.27, 23.58], [-0.33, -8.56, 23.55], [-3.04, -8.19, 22.16], [-3.6, -10.95, 22.23], [-1.11, -8.16, 21.71], [-4.69, -9.37, 21.73], [1.0, -7.91, 21.08], [-1.03, -9.93, 20.95], [-3.42, -7.51, 20.21], [-2.64, -11.11, 20.33], [-1.57, -7.3, 19.96], [-3.69, -9.49, 19.94]], "largest_force_eV_per_A": 0.057}, "run_times": ["structure search with the learned potential PET-MAD and D3 (232 atoms): 576 s on 16 vCPUs (AMD EPYC).", "r²SCAN+rVV10 relaxation of a slab in our DFT code, 3 runs (72 to 232 atoms): 83 to 963 s each on 16 vCPUs (AMD EPYC, Intel Xeon).", "r²SCAN+rVV10 single point of a slab in our DFT code (232 atoms): 377 s on 60 vCPUs (Intel Xeon).", "r²SCAN+rVV10 single point of a slab in our DFT code, 2 runs (72 to 160 atoms): 29 to 288 s each on 16 vCPUs (AMD EPYC)."]}